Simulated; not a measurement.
{"formula": "C12H10MnN4O10", "space_group": "C2/c", "property": "magnetocrystalline anisotropy and orbital moments", "method": {"name": "r²SCAN with spin–orbit coupling, in the projected form, by second variation", "program": "dft", "known_error": "On insulators with first-row d³ or high-spin d⁵ ions in our tests, it missed the measured anisotropy by up to 0.35 meV per magnetic atom. On eight of those in the DFT code, second variation missed by up to 0.13 meV, which was half of that crystal's measured value, and gave the wrong sign for one with a tiny anisotropy. r²SCAN has no unique form for spins that can tilt. On 60 random magnets with small cells, in the DFT code but with older PAW data and coarser k-meshes, the spin–orbit part in its multicollinear form, which we trust less, differed from the projected form's by a median of 21%, and had the other sign for 6. In the projected form, second variation came within 10% of self-consistent runs for 56 of the 58 of those that had both."}, "notes": ["These values belong to the calculated collinear order, which may well not be the real one, and another order would have others.", "In the calculated order, spins are opposed in all of the Mn–Mn pairs at 6.42 Å and in none at 8.25 Å. The real crystal's pattern can be another.", "The anisotropy is for 0 K, and includes the dipolar energy.", "The remaining notes are on the crystal's structure and ground state.", "Without a U, the gap in r²SCAN+rVV10 of a compound with moments on an open d shell can be several times too narrow.", "r²SCAN+rVV10 can choose the wrong magnetic order, or give one to a crystal that really has none."], "caution": "Some of these results are doubtful; see the notes after them.", "values": {"anisotropy_constant_MJ_per_m3": 0.024, "anisotropy_energy_meV_per_magnetic_atom": 0.052, "easy_axis": "[1 0 0.19]", "hard_axis": "[0.23 0 1]", "direction_is_clear_of_the_known_error": false}, "structure": {"cell": {"a": 14.279, "b": 8.247, "c": 12.837, "beta": 114.11}, "sites": [["Mn", "4e", 0, 0.0112, 0.25], ["C", "8f", 0.0085, 0.1873, 0.9542], ["C", "8f", 0.0174, 0.2754, 0.4687], ["C", "8f", 0.0568, 0.3183, 0.1514], ["C", "8f", 0.1161, 0.1336, 0.9784], ["C", "8f", 0.1599, 0.1885, 0.6743], ["C", "8f", 0.185, 0.2819, 0.5989], ["O", "8f", 0.0851, 0.2071, 0.2245], ["O", "8f", 0.0789, 0.4654, 0.1697], ["O", "8f", 0.1278, 0.0401, 0.9071], ["O", "8f", 0.1427, 0.4405, 0.872], ["O", "8f", 0.186, 0.1846, 0.0687], ["N", "8f", 0.0631, 0.1453, 0.6478], ["N", "8f", 0.1139, 0.3253, 0.4977], ["H", "8f", 0.1196, 0.516, 0.289], ["H", "8f", 0.1365, 0.4676, 0.4222], ["H", "8f", 0.2174, 0.1519, 0.7568], ["H", "8f", 0.2174, 0.3905, 0.9029], ["H", "8f", 0.2628, 0.3237, 0.6215]], "relaxed_in": "r²SCAN+rVV10", "starting_structure": "a measured one from the Crystallography Open Database"}, "ground_state": {"method": "r²SCAN+rVV10", "program": "dft", "energy_above_hull_meV_per_atom": 192, "magnetic_order": "antiferromagnetic", "kind_of_order_is_decided_in_this_method": false}, "notes_on_the_results": {"notes": ["Spin–orbit coupling is added to the collinear state by second variation. In r²SCAN the spin moments within atomic spheres are Mn ±4.16 μB. Without spin–orbit coupling, and on a rough k-mesh, the gap is about 1.2 eV.", "The easiest direction comes out as [1 0 0.19]. Spins along b cost 0.052 meV per magnetic atom more, and along [0.23 0 1], the hardest, 0.061. The barrier between the first two is K = 0.0243 MJ/m³. In our tests on insulators semilocal functionals have missed by as much as this K, so which direction is easiest is in some doubt.", "In meV per magnetic atom, the energy along b less that along [1 0 0.19] is made of +0.052 from spin–orbit coupling in second variation and +0.000 from the dipolar fields between the atoms (without a sample's shape). Half the change in each element's spin–orbit energy is Mn +0.059, C +0.000, O −0.002, N −0.004, H +0.000. That splits what two elements cause together equally between them, and would add up to the first part if second order were exact.", "Orbital moments projected on orthogonalised (Löwdin) atomic orbitals are all under 0.002 μB.", "The dipolar part is summed over the spin density of the run without spin–orbit coupling. It leaves out each atom's field on itself, taking an atom to be all the points that lie nearest to it. With touching spheres as the atoms, it would be −0.003 meV per magnetic atom, in place of +0.000.", "In its projected form, r²SCAN sees the spin density only along the direction that is being tested, so a tilt of the spins away from that direction has no exchange field.", "The finest k-mesh has 120 points, with a smearing of 0.05 eV. The directions are compared by their free energies at that smearing. The PAW data and the cutoff, of 594 eV, are the defaults of the DFT code.", "The remaining notes are on the crystal's structure and ground state.", "Its volume ends 5% smaller than in the measured structure from which it began. The calculation leaves out thermal and zero-point expansion.", "The magnetic order is undecided, since the lowest states are too close to rank with confidence.", "The gap depends on the order: in r²SCAN+rVV10 and on the same k-points, another state, with a net moment of 5.0 μB per formula unit, has a gap that is 0.09 eV narrower."]}, "run_times": {"this_property": ["r²SCAN single point (74 atoms, 15 k-points, spin-polarised): 69 s on 8 vCPUs (Intel Xeon).", "NumPy and SciPy, dipolar sum over the spin density: 2.3 min on 8 vCPUs (Intel Xeon).", "r²SCAN single point with force-theorem magnetic anisotropy, continued from the converged state, 2 runs (74 atoms, 15 k-points, spin-polarised): 3.1 min and 10 min (120-point k-mesh for the non-self-consistent bands) on 8 vCPUs (Intel Xeon).", "Together these used 2.2 vCPU-hours."]}}